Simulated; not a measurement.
{"formula": "Ba6Sr5", "space_group": "Immm", "property": "relaxed structure and formation energy", "method": {"name": "r²SCAN", "program": "dft", "known_error": "On alloys and other crystals with few anions or none in our tests, it missed measured formation enthalpies by 0.05 eV per atom and volumes by 1.5% on average. Its competing phases and elements may have used any of our builds. Put on one zero, their energies agreed within 0.13 meV per atom in nine of ten, but about one magnetic run in fifty ended in another state."}, "notes": ["A learned potential took the relaxation's first steps, and DFT finished it. No distortion of lower symmetry was looked for, except any that an order of spins or orbitals brings, so the crystal may be unstable against one.", "The hull is built from a list of measured and predicted phases of these elements, in the same method. Most of those were relaxed by a learned potential and then loosely by DFT, which in a few left the potential's cell as it was.", "The states at the Fermi level are averaged over about 0.1 eV.", "A label such as Ba1 counts that element's sites, in the structure's order.", "The formation energy is relative to bcc Ba and fcc Sr (ferromagnetic in r²SCAN, unlike the real metal; the moments lower that metal by about 8 meV per Sr atom).", "Our list of phases has no other structure of this formula, so none was compared."], "caution": "Some of these results are doubtful; see the notes after them.", "structure": {"cell": {"a": 7.014, "b": 11.261, "c": 17.628}, "sites": [["Ba", "4g", 0, 0.3122, 0], ["Ba", "8l", 0, 0.1971, 0.3533], ["Sr", "2b", 0, 0.5, 0.5], ["Sr", "4i", 0, 0, 0.1397], ["Sr", "4j", 0.5, 0, 0.2825]], "relaxed_in": "r²SCAN", "before_relaxation": {"source": "a calculated one from the Alexandria database", "space_group": "Immm", "cell": {"a": 6.943, "b": 11.34, "c": 16.889}, "sites": [["Ba", "4g", 0, 0.31, 0], ["Ba", "8l", 0, 0.1964, 0.3531], ["Sr", "2b", 0, 0.5, 0.5], ["Sr", "4i", 0, 0, 0.1364], ["Sr", "4j", 0.5, 0, 0.2802]]}}, "values": {"formation_energy_eV_per_atom": 0.039, "energy_above_hull_meV_per_atom": 55, "cohesive_energy_eV_per_atom": 1.89, "band_gap_eV": 0.0, "states_at_fermi_level_per_eV_per_atom": 1.0, "unenhanced_sommerfeld_coefficient_mJ_per_K2_per_mol_of_atoms": 2.35, "density_g_per_cm3": 3.01, "volume_Å3_per_atom": 63.28, "magnetic_order": "antiferromagnetic", "kind_of_order_is_decided_in_this_method": true, "net_moment_μB_per_formula_unit": 0.0, "dimensions_of_bonding": 3, "is_polar": false, "nearest_neighbours_Å": {"Ba–Sr": 4.17, "Ba–Ba": 4.23, "Sr–Sr": 4.29}, "neighbours": {"Ba1": "5 Ba (1 at 4.23 and 4 at 4.36 Å) and 6 Sr (2 at 4.29, 2 at 4.38 and 2 at 4.97 Å)", "Ba2": "7 Sr at 4.17 to 4.89 Å and 6 Ba (3 at 4.36 to 4.44 and 3 at 5.17 to 5.19 Å)", "Sr1": "8 Ba (4 at 4.28 and 4 at 4.97 Å) and 4 Sr at 4.29 Å", "Sr2": "4 Sr (2 at 4.29 and 2 at 4.32 Å) and 8 Ba (2 at 4.29, 2 at 4.37 and 4 at 4.89 Å)", "Sr3": "8 Ba (2 at 4.17, 4 at 4.33 and 2 at 4.38 Å) and 2 Sr at 4.32 Å"}, "lowest_mixture_of_other_formulas": [{"formula": "Ba13Sr2", "space_group": "P-1", "share_of_atoms": 0.604, "formation_energy_eV_per_atom": -0.022, "structure_is_from": "Alexandria"}, {"formula": "BaSr17", "space_group": "C2/m", "share_of_atoms": 0.396, "formation_energy_eV_per_atom": -0.006, "structure_is_by_analogy": true}], "energy_above_that_mixture_meV_per_atom": 55}, "notes_on_the_results": {"notes": ["Only some starts reach its moments, and DFT often gives such a metal moments that the real one lacks, so this one's may not be real.", "In its magnetic order, a distortion strains the crystal by up to 0.2% and shifts atoms by up to 0.05 Å, which is averaged out in the structure that is given."]}, "run_times": {"relaxation_and_ground_state": ["The learned potential PET-MAD, first guess at the structure, which DFT may not use (11 atoms): 24 s on 4 vCPUs (AMD EPYC).", "r²SCAN single point, 6 runs (11 atoms): from 9 s (45 k-points, light settings) to 1.9 min (45 k-points, spin-polarised, light settings) on 4 vCPUs, summing to 5.5 min.", "r²SCAN single point, 13 runs (spin-polarised, light settings): from 18 s (11 atoms, 72 k-points) to 10 min (44 atoms, 32 k-points) on 16 vCPUs, summing to 27 min.", "r²SCAN relaxation, 9 runs: from 12 s (11 atoms, 135 k-points, 2 steps) to 5.6 min (44 atoms, 64 k-points, spin-polarised, 2 steps) on 16 vCPUs, summing to 20 min.", "r²SCAN single point with band energies (44 atoms, 64 k-points, bands at 47 k-points, spin-polarised): 8.9 min on 16 vCPUs (AMD EPYC).", "Together these used 15 vCPU-hours."]}}